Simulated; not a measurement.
{"formula": "BaPr2FeS5", "space_group": "I4/mcm", "property": "magnetic ordering temperature, exchange couplings and magnons", "method": {"name": "r²SCAN fit to collinear orders' energies, with a classical Monte Carlo", "program": "Our DFT code and UppASD 6.0.2", "known_error": "On insulators in our tests, it came within a quarter of the measured ordering temperature for 8 of 17, and was mostly too high."}, "notes": ["The couplings are from the energies of collinear orders, with the relaxed crystal held. 11 runs were made, in cells of up to 36 atoms. The k-meshes have 24 to 75 points.", "The Curie–Weiss temperature is much rougher than an ordering temperature, and can have the wrong sign where couplings compete.", "With the same couplings, quantum spins S would have mean-field and Curie–Weiss temperatures (S + 1)/S times as large as these classical ones.", "For Cr, Mn, Fe and Ni, r²SCAN's couplings are about 1.2 to 2.2 times too strong (judging by Alaei et al., arXiv:2504.15764). Classical spins order too low, which partly hides that in the temperature.", "The remaining notes are on the crystal's structure and ground state.", "Pr is calculated as trivalent, with its 4f electrons held in the core, so their moment and levels are left out. Its PAW file is pslibrary's, regenerated with an added f projector that was set by agreement with VASP.", "r²SCAN can choose the wrong magnetic order, or give one to a crystal that really has none."], "caution": "Some of these results are doubtful; see the notes after them.", "values": {"neel_temperature_without_4f_moments_K": null}, "structure": {"cell": {"a": 7.943, "c": 13.522}, "sites": [["Ba", "4a", 0, 0, 0.25], ["Pr", "8h", 0.1618, 0.6618, 0], ["Fe", "4b", 0, 0.5, 0.25], ["S", "4c", 0, 0, 0], ["S", "16l", 0.1484, 0.6484, 0.3633]], "relaxed_in": "r²SCAN", "starting_structure": "a calculated one from the Materials Project"}, "ground_state": {"method": "r²SCAN", "program": "our DFT code", "energy_above_hull_meV_per_atom": 11, "magnetic_order_without_4f_moments": "antiferromagnetic"}, "notes_on_the_results": {"notes": ["The fit is too poor for any of the figures below to be given as a value. Such a misfit comes from couplings of more than two spins, from orbitals that are filled differently in different orders, or from longer couplings than could be fitted.", "They are fitted to E = −Σ J e·e over pairs of unit vectors, so a positive J favours parallel spins. There are 4 couplings, out to 8.8 Å, which take in those of longer bonds. Of the couplings, 3 are too small to tell from none, and taken as none. The fit misses the energies by 6.0 meV per spin, where those energies span 95 meV per spin. The spins are Fe 4.0 μB, by the orders' net moments. The 4f spins of Pr are left out, since those electrons are held in the core. So these results are for the other spins alone. In the real crystal the 4f spins couple to those, which can change the order, its temperature and its magnons, most where the other spins' own couplings are weak.", "The chief couplings in meV, each with the first atom's number of such neighbours: Fe–Fe +42.5 (2 at 6.76 Å).", "All of one atom's couplings add up to: Fe +85.0 meV.", "In the model this order is stable against every small turn, so no spiral, canting or other order lies lower.", "In a classical Monte Carlo (UppASD) it orders at 8.6 K, against 329 K in mean field. Its couplings of over a twentieth of the strongest join the spins only into chains. The Monte Carlo's figure then rests on what little holds the order together, and on the shape of the sample that was simulated, so it isn't given as a value. Whether and where the real crystal orders would also depend on quantum fluctuations and on the anisotropy, which is left out. The Curie–Weiss temperature is +329 K.", "Magnons, by UppASD's linear spin-wave theory without anisotropy: their band is 85 meV wide, and a softer mode lies below the long waves, so no speed is given for them.", "The remaining notes are on the crystal's structure and ground state.", "Calculated moments can open a gap as narrow as this crystal's in one that is really a metal, as r²SCAN's do in TaSe₂, though a real gap may also be wider."]}, "run_times": {"this_property": ["Our DFT code, r²SCAN single point, 9 runs (36 atoms, spin-polarised): from 21 s (32 k-points) to 1.8 min (24 k-points) on 16 vCPUs (AMD EPYC), summing to 5.8 min.", "Our DFT code, r²SCAN single point, 2 runs (18 atoms, 75 k-points, spin-polarised): 31 to 49 s each on 4 vCPUs (AMD EPYC).", "UppASD, classical Heisenberg Monte Carlo temperature scan with the model's ground state and spin waves (4 spins and 4 couplings per cell, supercells of some thousands of spins): 18 s on 16 vCPUs (Intel Xeon).", "Together these used 1.7 vCPU-hours."]}}